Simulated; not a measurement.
{"formula": "Ag6Au5Zn", "space_group": "Immm", "property": "Bader charges", "method": {"name": "r²SCAN, with Bader's analysis of the density", "program": "our DFT code", "known_error": "In our tests on over 100 crystals, our DFT code's and VASP's mean charges of an element differed by 0.01 e in the median, and by about 0.3 e at most, in perchlorates, where our DFT code's match a calculation with all the electrons."}, "notes": ["Sites are numbered by element in the order of the structure's list, and are given only where an element's atoms differ by 0.05 e or more.", "A Bader charge is not an oxidation state: in a salt it's usually smaller, and in an alloy it also counts how the atoms share the space.", "Our own script averages the atoms' charges, and gives any maximum of the density on a bond between two like atoms of a non-metal or metalloid to those atoms.", "Electrons between the atoms, as in an electride, count as an atom's unless the density has a maximum there.", "The values leave out spin–orbit coupling."], "values": {"mean_charges_e": {"Ag": 0.16, "Au": -0.29, "Zn": 0.51}, "charges_of_unlike_sites_e": {"Au1": -0.23, "Au2": -0.23, "Au3": -0.38}, "mean_basin_volumes_Å3": {"Ag": 16.0, "Au": 19.3, "Zn": 12.8}}, "structure": {"cell": {"a": 4.027, "b": 8.385, "c": 12.163}, "sites": [["Ag", "4g", 0, 0.2483, 0], ["Ag", "8l", 0, 0.2497, 0.3338], ["Au", "2b", 0, 0.5, 0.5], ["Au", "4i", 0, 0, 0.1697], ["Au", "4j", 0.5, 0, 0.3432], ["Zn", "2c", 0.5, 0.5, 0]], "relaxed_in": "r²SCAN", "starting_structure": "a calculated one from the Alexandria database"}, "ground_state": {"method": "r²SCAN", "program": "our DFT code", "energy_above_hull_meV_per_atom": 18, "magnetic_order": "none"}, "run_times": {"this_property": ["Our DFT code, r²SCAN single point with Bader charges (12 atoms, 432 k-points): 43 s on 4 vCPUs (AMD EPYC)."]}}